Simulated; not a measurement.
{"fragment": "SiN(CH3)2", "formula": "SiC2H6N", "face": "CsCl-type RuSi(110)", "about": "Part of a network of reactions for the thermal atomic layer deposition of RuSi on itself. The slab was cut from the crystal at rev-vdW-DF2's lattice (a = 2.931 Å), and is 6.3 Å thick, with its lowest 50% of atoms held and Ru and Si outermost. In rev-vdW-DF2 it had the lowest surface energy of 8 endings of 5 low-index faces that aren't polar, each in its smallest cell, at chemical potentials midway between those of the film's equilibria with its two neighbouring solids. In rev-vdW-DF2's tests of this slab with Cl, CO and an adatom, a finer k-mesh than the energies' moved an energy of adsorption by up to 0.03 eV (1.5%), a wider cell (where the site was the same) by 0.02 eV (1.1%), and more held layers by 0.04 eV (2.2%), where the percentages are of those energies' mean size. The film is taken to be this form of the crystal, though it may grow in another, or be amorphous.", "method": "Plane-wave PAW DFT. rev-vdW-DF2 made the structures and vibrations, from starts that learned potentials proposed, and r²SCAN+rVV10, optB88-vdW and RPBE are single points on those structures. optB88-vdW is close kin to rev-vdW-DF2, so their agreement shows little, and RPBE has no dispersion, so it binds large fragments too weakly. A star marks what is adsorbed. Each fragment is alone in its cell on a clean face, where a film that grows is crowded and rough. Energies are electronic, with no zero-point energy unless they say so. The slab is Ru32Si32, with its lowest 32 atoms held, in a cell of 0.97 nm² by 25 Å, with a dipole correction. Its k-mesh is 2×2 shifted for structures and 3×3 for energies, which are extrapolated from a Gaussian smearing of 0.2 eV. Each energy had a search for lower electronic states. rev-vdW-DF2's also tested for a magnet, and the other methods have spin only where it found one. Free molecules and solids were relaxed in rev-vdW-DF2 too, in cells and meshes of their own, and each method has one cutoff for them and the slab. Atoms count as bonded within 1.22 times the sum of their covalent radii plus 0.1 Å, and hollows of different stacking aren't told apart. Wavenumbers are with the slab held still, so by the reduced mass the stretch of a bond to one of its atoms is too low, by up to about half where that atom is much the lighter.", "search": "The learned potential PET-MAD relaxed 112 starts, which were made by docking it at random sites. It then tried 64 changes to the lowest. Another learned potential relaxed 144 more starts. DFT relaxed 4 of the proposed structures.", "known_errors": ["Against 9 binding energies of H, O and small molecules on Ru, Rh and Ir, derived from measurements, the mean absolute error was 0.33 eV (29% of the mean size) in rev-vdW-DF2, 0.49 (43%) in r²SCAN+rVV10, 0.33 (29%) in optB88-vdW and 0.29 (25%) in RPBE. In rev-vdW-DF2, all of them were too strong. RPBE's error is mostly that of NH₃ and two alkanes, which it binds too weakly or not at all. In rev-vdW-DF2, 7 differences between them of over 0.2 eV (0.61 on average) were 25% off, and 100% had the right sign. So rev-vdW-DF2 missed our pass mark (0.2 eV and 25%, with differences under 50% off and 85% right in sign). Trends between faces are barely tested. No measured case had a halogen, a precursor or a large ligand, or was on Mo or a compound.", "A random 75 early fragments were searched again, about three times as hard and from another seed. In rev-vdW-DF2 that found a state over 0.1 eV lower (3% of a mean formation energy) in 6 of them, by at most 0.8 eV. The larger ones among them had had about 50 to 65 starts on PET-MAD, where later ones have 112."], "formation_energy_eV": {"reaction": "2 CH4(g) + NH3(g) + SiH4(g) → SiN(CH3)2* + 4.5 H2(g)", "rev-vdW-DF2": 0.34, "r²SCAN+rVV10": 0.54, "optB88-vdW": 0.42, "RPBE": 1.4, "range": "1.06 eV, 157% of their mean size (0.20 eV without RPBE)", "signs": "agree"}, "in_rev-vdW-DF2": {"bonded": "Si to 2 Ru and 2 Si", "bonds_to_the_slab_Å": {"Si10–Ru(s)": [2.31, 2.31], "Si10–Si(s)": [2.79, 2.81]}, "own_bonds_Å": {"C1–N5": 1.46, "N5–C6": 1.46, "N5–Si10": 1.7}, "bader_charge_e": 0.6, "bader_charges_e": {"C1": 0.34, "N5": -1.47, "C6": 0.34, "Si10": 1.3}, "work_function_eV": {"clean": 5.14, "with_it": 4.08}, "d_band_centre_of_the_bonded_atoms_when_clean_eV": -1.33, "largest_move_of_a_slab_atom_Å": 0.11, "wavenumbers_cm-1": "20 54 61 125 193 196 200 218 280 338 391 709 982 1048 1075 1126 1154 1279 1395 1418 1426 1437 1444 1468 2905 2908 2952 2959 3013 3014", "structure_Å": "C1 0.00 0.00 4.21; H2 -0.77 0.49 4.82; H3 -0.49 -0.73 3.54; H4 0.69 -0.54 4.88; N5 0.73 0.99 3.42; C6 1.42 2.01 4.19; H7 2.17 1.55 4.86; H8 0.71 2.58 4.81; H9 1.94 2.71 3.52; Si10 0.75 0.96 1.72; Si(s) -1.00 2.20 -0.06; Si(s) 2.53 -0.30 -0.06; Ru(s) 1.61 2.14 -0.07; Ru(s) -0.07 -0.24 -0.07"}, "run_times": ["a search for a fragment's poses with the learned potential PET-MAD (74 atoms): 347 s on 16 vCPUs (AMD EPYC).", "relaxations with a learned potential, and not DFT (74 atoms): 31 s on one shared H100.", "rev-vdW-DF2 relaxation of a slab, 5 runs (64 to 74 atoms): 22 to 547 s each on 16 vCPUs (AMD EPYC, Intel Xeon).", "rev-vdW-DF2 single point on a slab, with a search for lower electronic states, 3 runs (64 to 74 atoms): 13 to 199 s each on 16 vCPUs (AMD EPYC).", "r²SCAN+rVV10 single point on a slab, with a search for lower electronic states, 2 runs (64 to 74 atoms): 79 to 287 s each on 16 vCPUs (AMD EPYC, Intel Xeon).", "optB88-vdW single point on a slab, with a search for lower electronic states, 2 runs (64 to 74 atoms): 22 to 34 s each on 16 vCPUs (AMD EPYC).", "RPBE single point on a slab, with a search for lower electronic states, 2 runs (64 to 74 atoms): 19 to 81 s each on 16 vCPUs (AMD EPYC, Intel Xeon).", "rev-vdW-DF2 force constants of an adsorbate by finite differences in the DFT code, 2 runs (74 atoms): 279 to 320 s each on 16 vCPUs (AMD EPYC)."]}